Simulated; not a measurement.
{"formula": "TlBr", "space_group": "Pm-3m", "property": "the elastic constants, and the bulk, shear and Young's moduli", "method": {"name": "small strains, starting from the crystal as relaxed in LDA", "program": "our DFT code", "run_in": "LDA", "as_run": ["Our DFT code strained the relaxed crystal, in LDA."], "in_general": "The cell is strained slightly along each independent direction, its atoms are relaxed, and the elastic constants are read from the stresses, in the ground state's own method and magnetic order. The moduli are Hill's means for a dense polycrystal at 0 K. They say how a perfect crystal gives at first, and nothing of when it yields or breaks. Our DFT code, VASP or ABINIT gives the forces and stresses, and our own scripts fit the constants to them. Outside our DFT code they also relax the atoms, and they correct VASP's stress for its cutoff."}, "notes": ["Our DFT code strained the relaxed crystal, in LDA."], "values": {"bulk_modulus_in_GPa": 34, "shear_modulus_in_GPa": 13, "Young's_modulus_in_GPa": 35}, "structure": {"cell": {"a": 3.839}, "sites": [["Tl", "1a", 0, 0, 0], ["Br", "1b", 0.5, 0.5, 0.5]], "relaxed_in": "LDA", "starting_structure": "a measured one from the Crystallography Open Database"}, "notes_on_the_results": {"notes": ["Elastic constants in GPa (atoms relaxed under strains of about 1%): C₁₁ = 50.4, C₁₂ = 25.2, C₄₄ = 13.5.", "A polycrystal, by Hill's mean: bulk modulus 33.6 GPa, shear modulus 13.1 GPa, Young's modulus 34.8 GPa, Poisson's ratio 0.33."]}, "run_times": {"this_calculation": ["Our DFT code, LDA relaxation in a fixed cell for the elastic constants, 2 runs (2 atoms, 500 k-points, 1 step): 2 s each on 4 vCPUs (Intel Xeon)."]}}